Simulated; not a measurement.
{"formula": "SrAg2SnSe4", "space_group": "I222", "property": "phonon spectrum", "method": {"name": "harmonic phonons by finite displacements in r²SCAN+rVV10", "program": "The DFT code for the forces and phonopy 4.13 for the dynamical matrices, with our own scripts for the force constants, their interpolation and the sums", "known_error": "In our tests of r²SCAN on insulators without moments, the highest optical frequency at Γ, without any longitudinal shift, was typically 1.3% from the measured one (91 crystals) and the entropy at 298 K 1.2% (62), with nine in ten within about 6 and 4%, but one soft polar mode was 30% too low. Those tests had phonopy's usual interpolation, and not this one, which hasn't been tested against measurement. It's least sure for the softest sound waves, which it can make too stiff or too soft, and so for the displacements, above all in layers, chains or molecules."}, "notes": ["The force constants are from frozen waves at 5 distinct wavevectors, on a superlattice that is at least 13 Å across.", "The band gap in r²SCAN+rVV10 is too small for Born charges, so the LO–TO splitting is left out near Γ, and the top of each band of modes may be too low. So may the highest frequency, and any gap between the bands may be too wide or not be real.", "The sums over the modes are given whether or not the crystal survives to each temperature, and leave out anharmonicity and thermal expansion.", "An instability between the calculated wavevectors could be missed, as could a weak one to a uniform strain.", "The Debye temperature is that of a Debye spectrum with the same mean frequency, and can lie far from the usual one, which rests on the sound waves.", "Wavevectors q are in the reciprocal axes of the conventional cell.", "The values leave out spin–orbit coupling.", "The remaining notes are on the crystal's structure and ground state.", "r²SCAN+rVV10 puts Cu's and Ag's filled d levels too high, so such a compound's gap is typically 0.6 to 1.1 eV too narrow, and can close."], "caution": "Some of these results are doubtful; see the notes after them.", "structure": {"cell": {"a": 7.175, "b": 7.374, "c": 8.004}, "sites": [["Ag", "4i", 0, 0, 0.316], ["Sr", "2b", 0.5, 0, 0], ["Sn", "2d", 0, 0.5, 0], ["Se", "8k", 0.2046, 0.2999, 0.1806]], "relaxed_in": "r²SCAN+rVV10", "starting_structure": "a calculated one, made by putting other elements into a structure from the Materials Project or the Crystallography Open Database and relaxing it with the learned potential PET-OMat"}, "values": {"has_imaginary_modes": false, "highest_frequency_cm-1": 245, "optical_frequencies_at_gamma_cm-1": [38, 39, 42, 54, 64, 73, 78, 88, 94, 96, 99, 103, 121, 132, 149, 188, 191, 192, 238, 240, 240], "frequencies_at_zone_boundary_cm-1": {"q = (0, 1/2, 1/2)": [26, 39, 43, 47, 50, 55, 57, 67, 70, 78, 80, 90, 95, 100, 117, 117, 133, 150, 187, 191, 202, 239, 240, 245], "q = (1/2, 1/2, 0)": [28, 34, 37, 40, 44, 57, 64, 66, 76, 79, 82, 91, 94, 97, 113, 114, 139, 146, 187, 191, 201, 239, 242, 242], "q = (0, 0, 1)": [30, 32, 34, 51, 60, 61, 63, 66, 70, 74, 81, 94, 100, 102, 111, 111, 122, 163, 191, 193, 201, 241, 245, 245], "q = (1/2, 0, 1/2)": [32, 41, 42, 43, 50, 56, 60, 65, 69, 75, 83, 89, 91, 95, 116, 117, 139, 149, 188, 191, 201, 239, 241, 243]}, "dispersion_cm-1": {"(ζ, 0, 0)": {"ζ = 0": [0, 0, 0, 38, 39, 42, 54, 64, 73, 78, 88, 94, 96, 99, 103, 121, 132, 149, 188, 191, 192, 238, 240, 240], "ζ = 1/4*": [19, 21, 34, 42, 46, 50, 59, 64, 71, 73, 84, 91, 93, 98, 104, 120, 137, 148, 190, 191, 195, 239, 239, 240], "ζ = 1/2*": [31, 32, 38, 49, 54, 57, 59, 64, 67, 72, 80, 92, 92, 104, 109, 115, 143, 145, 188, 191, 201, 240, 240, 242], "ζ = 3/4*": [32, 36, 38, 46, 53, 56, 63, 67, 70, 75, 78, 95, 105, 106, 109, 109, 128, 159, 187, 189, 206, 240, 243, 244], "ζ = 1": [30, 32, 34, 51, 60, 61, 63, 66, 70, 74, 81, 94, 100, 102, 111, 111, 122, 163, 191, 193, 201, 241, 245, 245]}, "(0, ζ, 0)": {"ζ = 0": [0, 0, 0, 38, 39, 42, 54, 64, 73, 78, 88, 94, 96, 99, 103, 121, 132, 149, 188, 191, 192, 238, 240, 240], "ζ = 1/4*": [19, 21, 33, 35, 44, 49, 54, 64, 73, 77, 82, 93, 100, 102, 103, 120, 138, 144, 186, 189, 199, 238, 240, 240], "ζ = 1/2*": [30, 36, 38, 49, 50, 60, 60, 62, 64, 76, 79, 91, 100, 105, 111, 114, 132, 150, 185, 191, 204, 239, 241, 242], "ζ = 3/4*": [32, 34, 41, 47, 58, 59, 62, 64, 72, 73, 81, 95, 98, 107, 110, 115, 121, 160, 187, 193, 203, 240, 244, 244], "ζ = 1": [30, 32, 34, 51, 60, 61, 63, 66, 70, 74, 81, 94, 100, 102, 111, 111, 122, 163, 191, 193, 201, 241, 245, 245]}, "(0, 0, ζ)": {"ζ = 0": [0, 0, 0, 38, 39, 42, 54, 64, 73, 78, 88, 94, 96, 99, 103, 121, 132, 149, 188, 191, 192, 238, 240, 240], "ζ = 1/4*": [17, 18, 27, 39, 41, 45, 53, 69, 73, 79, 86, 88, 96, 102, 107, 122, 128, 153, 189, 191, 194, 238, 239, 241], "ζ = 1/2*": [28, 31, 33, 42, 43, 55, 63, 70, 74, 82, 84, 86, 93, 102, 110, 117, 125, 158, 190, 193, 198, 240, 240, 243], "ζ = 3/4*": [30, 33, 34, 48, 55, 60, 64, 66, 75, 76, 83, 97, 98, 98, 110, 111, 124, 162, 191, 193, 200, 241, 243, 245], "ζ = 1": [30, 32, 34, 51, 60, 61, 63, 66, 70, 74, 81, 94, 100, 102, 111, 111, 122, 163, 191, 193, 201, 241, 245, 245]}}, "density_of_states": {"bin_width_cm-1": 20, "percent_of_modes": [0, 11, 16, 16, 13, 10, 5, 4, 0, 9, 3, 5, 7]}, "mean_frequency_cm-1": 113, "mean_frequency_by_element_cm-1": {"Ag": 77, "Sr": 79, "Sn": 146, "Se": 131}, "debye_temperature_of_the_mean_frequency_K": 216, "widest_gap_cm-1": 32, "branch_groups": [{"branches": 18, "range_cm-1": [0, 163], "kinetic_energy_percent": {"Se": 46, "Ag": 28, "Sr": 17}}, {"branches": 3, "range_cm-1": [185, 206], "kinetic_energy_percent": {"Se": 68, "Ag": 31}}, {"branches": 3, "range_cm-1": [238, 245], "kinetic_energy_percent": {"Se": 57, "Sn": 43}}], "zero_point_energy_meV_per_atom": 21.0, "vibrational_free_energy_meV_per_atom": {"50 K": 19, "100 K": 11, "200 K": -19, "298 K": -61, "600 K": -232, "1000 K": -520}, "vibrational_entropy_J_per_K_mol_atoms": {"50 K": 9.5, "100 K": 20.9, "200 K": 35.9, "298 K": 45.4, "600 K": 62.5, "1000 K": 75.2}, "isochoric_heat_capacity_J_per_K_mol_atoms": {"50 K": 13.0, "100 K": 19.6, "200 K": 23.2, "298 K": 24.1, "600 K": 24.7, "1000 K": 24.9}, "isochoric_specific_heat_at_298_K_J_per_g_K": 0.262, "mean_on_site_force_constant_N_per_m": {"Ag": 56, "Sr": 36, "Sn": 200, "Se": 99}, "rms_displacement_along_one_axis_at_298_K_Å": {"Ag": 0.174, "Sr": 0.143, "Sn": 0.111, "Se": 0.126}, "rms_displacement_along_one_axis_at_0_K_Å": {"Ag": 0.054, "Sr": 0.053, "Sn": 0.04, "Se": 0.048}, "rms_displacement_by_axis_at_298_K_Å": {"Ag": {"a": 0.142, "b": 0.174, "c": 0.2}, "Sr": {"a": 0.158, "b": 0.151, "c": 0.117}, "Sn": {"a": 0.105, "b": 0.117, "c": 0.111}, "Se": {"a": 0.119, "b": 0.124, "c": 0.133}}}, "ground_state": {"method": "r²SCAN+rVV10", "program": "dft", "energy_above_hull_meV_per_atom": 10, "magnetic_order": "none"}, "notes_on_the_results": {"notes": ["For the interpolation, each force constant is shared among its pair's periodic images, with weights that fall as the seventh power of their distance, and the shares are then adjusted to meet Born and Huang's conditions of rotational invariance and zero stress. That leaves the modes at the superlattice's own wavevectors as they were calculated.", "With so small a gap the electrons are smeared by 0.15 eV, as a metal's are, which can put some of them across it.", "The zone's boundary is listed only where a wave doubles the cell. The softest mode there has 78% of its kinetic energy on Ag and 15% on Se, and moves the atoms mostly along c. Ag moves furthest.", "The dispersion's lines are in the reciprocal axes of the conventional cell, and run from Γ up to the wave that doubles the primitive cell. A point with * is interpolated, which is least sure for the lowest branches, and can make a real mode imaginary, or an imaginary one real. Without the LO–TO splitting, its longitudinal modes may be too low at ζ = 0, and any interpolated point is less sure."]}, "run_times": {"this_property": ["r²SCAN+rVV10 single point, 58 runs: from 18 s (8 atoms, 8×8×8 k-mesh) to 2.3 min (16 atoms, 256 k-points) on 16 vCPUs (AMD EPYC), summing to 74 min.", "phonopy, phonon spectrum and thermal properties from given force constants (8 atoms): 2 s on 4 vCPUs (AMD EPYC).", "phonopy, phonon spectrum and thermal properties from given force constants (8 atoms): 1 s on 1 vCPU (Intel Xeon).", "phonopy, phonon density of states from given force constants (8 atoms): 1 s on 1 vCPU (Intel Xeon).", "phonopy, phonon dispersion from given force constants (8 atoms): 1 s on 1 vCPU (Intel Xeon).", "Together these used 20 vCPU-hours."]}}